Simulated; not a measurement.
{"formula": "Ti3Fe5As4", "space_group": "Pm", "property": "plasma frequency and Fermi velocity", "method": {"name": "r²SCAN", "program": "The DFT code and BoltzTraP2 26.3.1", "known_error": "In our tests on 28 metals, its plasma frequencies missed the measured ones by 13% in the median and were mostly too high, most of all in the magnets Fe and FeSn, at 1.7 and 2.6 times the measured."}, "notes": ["BoltzTraP2 interpolated the bands from 1229 irreducible k-points. The sums over the Fermi surface are at 300 K, without spin–orbit coupling. The plasma frequency is Drude's, unscreened. All electrons are taken to have one mean free path λ, which isn't calculated. Correlations that make electrons heavier are left out.", "These are the figures of the magnetic order that is given, and can change much with that order.", "The remaining notes are on the crystal's structure and ground state.", "r²SCAN puts the magnetic metals Cr, Fe and Co too low in energy beside many of their compounds, so one that has been made can seem unstable, most of all where that element is among its competing phases.", "In square sheets of Fe in tetrahedra, r²SCAN gives moments that are too large, and often a gap. Real crystals with such sheets are mostly metals, with smaller moments or, as in FeSe and LiFeAs, no magnetic order.", "r²SCAN can give a metal moments that are too large, or that the real one lacks, and can choose the wrong order."], "caution": "The crystal's structure or ground state is in some doubt; see the notes after the results.", "values": {"plasma_frequency_eV": 1.29, "rms_fermi_velocity_1e5_m_per_s": 1.4, "resistivity_times_mean_free_path_1e-16_ohm_m2": 47.2, "lowest_plasma_frequency_eV": 0.92, "highest_plasma_frequency_eV": 1.48, "resistivity_times_mean_free_path_along_best_axis_1e-16_ohm_m2": 37.1, "resistivity_times_mean_free_path_along_worst_axis_1e-16_ohm_m2": 77.9}, "structure": {"cell": {"a": 6.298, "b": 3.553, "c": 7.536, "beta": 89.87}, "sites": [["Ti", "1a", 0, 0, 0], ["Ti", "1a", 0.4975, 0, 0.1637], ["Ti", "1b", 0.0931, 0.5, 0.6639], ["Fe", "1a", 0.412, 0, 0.7745], ["Fe", "1a", 0.9105, 0, 0.3932], ["Fe", "1b", 0.1722, 0.5, 0.2802], ["Fe", "1b", 0.6167, 0.5, 0.4885], ["Fe", "1b", 0.6738, 0.5, 0.8847], ["As", "1a", 0.3091, 0, 0.4679], ["As", "1a", 0.7943, 0, 0.6972], ["As", "1b", 0.2958, 0.5, 0.9746], ["As", "1b", 0.7963, 0.5, 0.1899]], "relaxed_in": "r²SCAN", "starting_structure": "a guess, made by putting other elements into another crystal's structure, and relaxing or resizing it with learned potentials"}, "ground_state": {"method": "r²SCAN", "program": "dft", "energy_above_hull_meV_per_atom": 58, "magnetic_order": "antiferromagnetic", "kind_of_order_is_decided_in_this_method": false}, "notes_on_the_results": {"notes": ["The plasma frequency is 1.48 eV at 3° from the normal to the bc plane, 1.39 along b and 0.92 at 3° from c, with a root mean square of 1.29. On their own k-mesh, these sums have 0.45 states per eV and atom at the Fermi level.", "The resistivity times λ is 37.1 × 10⁻¹⁶ Ω m² at 3° from the normal to the bc plane, 42.0 along b and 77.9 at 3° from c, with a harmonic mean of 47.2.", "The remaining notes are on the crystal's structure and ground state.", "The magnetic order is undecided, since the lowest states are too close to rank with confidence.", "Against the structure on which the magnetic orders were first compared, the lowest one's relaxation shifts atoms by up to 0.10 Å."]}, "run_times": {"this_property": ["r²SCAN single point with band energies, 11 runs (24 atoms, 256 k-points, spin-polarised): from 95 s (bands at 65 k-points) to 5.4 min (bands at 320 k-points) on 16 vCPUs (AMD EPYC), summing to 39 min.", "BoltzTraP2, band interpolation and Boltzmann transport, 4 runs (24 atoms, 22 bands): from 4 s (65 irreducible k-points) to 12 s (1,229 irreducible k-points) on 4 vCPUs (AMD EPYC), summing to 25 s.", "Together these used 10 vCPU-hours."]}}